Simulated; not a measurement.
{"formula": "CsYbF3", "space_group": "Pm-3m", "property": "electric field gradients and quadrupole couplings", "method": {"name": "r²SCAN", "program": "dft", "known_error": "In our tests on 74 crystals, 83 quadrupole couplings of various elements lay typically 10% from the measured ones, and within 25% four times in five, though small ones can be far off."}, "notes": ["The gradients are for atoms at rest. Vzz is the tensor's principal value of largest size.", "Spin–orbit coupling is left out, which can move the gradients at and beside Yb. In our tests it moved some heavy elements' by next to nothing, and Bi's in Bi₂Se₃ by over half.", "The remaining notes are on the crystal's structure and ground state.", "r²SCAN binds trivalent Yb too weakly, by about 0.6 eV for each Yb atom beyond its usual error, and divalent YbCl₂ by 0.4, in our tests against measurement."], "caution": "The crystal's structure or ground state is in some doubt; see the notes after the results.", "structure": {"cell": {"a": 4.591}, "sites": [["Cs", "1a", 0, 0, 0], ["Yb", "1b", 0.5, 0.5, 0.5], ["F", "3c", 0, 0.5, 0.5]], "relaxed_in": "r²SCAN", "starting_structure": "a calculated one from the Materials Project"}, "values": {"sites": {"Cs": {"Vzz_1e21_V_per_m2": 0.0}, "Yb": {"Vzz_1e21_V_per_m2": 0.0}, "F": {"Vzz_1e21_V_per_m2": 1.63, "asymmetry": 0.0, "Vzz_axis": "along ⟨100⟩ (towards a neighbouring Yb)"}}}, "ground_state": {"method": "r²SCAN", "program": "dft", "energy_above_hull_meV_per_atom": 4, "magnetic_order": "none"}, "notes_on_the_results": {"notes": ["Among the atoms of F, Vzz lies along 3 different directions.", "By Löwdin's projections, F's p orbital along the axis of Vzz holds 1.86 electrons, and the two across it 1.87 each on average. These counts move charge from anions to cations, so they compare only between sites with like neighbours, and to about 0.03 electron. In our tests an imbalance of under 0.2 electron followed the gradient poorly.", "The remaining notes are on the crystal's structure and ground state.", "r²SCAN puts ytterbium's filled 4f states too high, which often closes a gap. In that functional the crystal's electrons nearly fill whole bands, so the real one may well be a semiconductor.", "Spin–orbit coupling takes the ground state's density of states at the Fermi level from 0.28 to 0.00 per eV per atom."]}, "run_times": {"this_property": ["r²SCAN single point with electric field gradients, 2 runs (5 atoms): 11 s (2,048 k-points) and 18 s (4,394 k-points) on 4 vCPUs (AMD EPYC).", "r²SCAN single point (5 atoms, 11×11×11 k-mesh): 8 s on 4 vCPUs (AMD EPYC).", "Together these used 2.5 vCPU-minutes."]}}